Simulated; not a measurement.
{"defect": "interstitial O", "place": "0.6 Å into the amorphous SiO₂ from interface 1, GaN(1-100) under SiO₂", "stack": "SiO₂ on GaN(1-100)", "series": ["interstitial O in a stack of SiO₂ on GaN(1-100), by its depth at interface 1, GaN(1-100) under SiO₂"], "model": "The clean cell has 269 atoms and is 12.7 × 10.4 Å in the plane. It repeats 13 Å of GaN and 12 Å of amorphous SiO₂, with no vacuum. In the plane the GaN has r²SCAN's lattice constant (a = 3.184 Å). The film is one small, fully bonded network of about 2.2 g/cm³, which stands in for the glass. Each face has seven Ga–O and seven N–Si bonds to the film. The cell is one of 48 networks that were annealed by switching bonds under a model of springs, with four H atoms on chosen sorts of site. The learned potential PET-MAD relaxed the lowest, and r²SCAN chose among eight for a low energy, a clean gap, a small field in the channel and a usual density. The cell was aged until 47 anneals and pushes with PET-MAD proposed nothing that r²SCAN put 0.01 eV lower. r²SCAN then relaxed its atoms and its period. A real interface has many local structures, and this is only one.", "method": "Plane-wave PAW DFT in our DFT code, with waves that fade out about a cutoff of 510 eV and end at 561, the one k-point (¼, ¼, ¼) and 0.01 eV of Gaussian smearing. The meta-GGA r²SCAN and the screened hybrid HSE06 each relaxed all the atoms, at a fixed lattice. The learned potential PET-MAD, which knows no charge, relaxed 108 starts near this site and proposed 28 forms. Rough neutral single points, and then the relaxed states' orbitals, suggested which charges could be stable with the Fermi level between about -1.0 and 4.8 eV on HSE06's scale below. No charge past ±4 was tried, nor past ±2 in a cell that differs from the clean one only by an O atom or an added H. r²SCAN relaxed the likeliest forms, and some that were built by rule, with the charge +2, +1 or 0. In each charge that it held, it also relaxed any new form among the lowest two that another learned potential found from those forms and 32 or more distortions. That search had two rounds, whose starts and forms are counted together, repeats included. The second had more and other distortions, and handed up to twice as many forms to r²SCAN. HSE06 relaxed the lowest of them and further starts, with the charge +1 or 0. Each charge's lowest state was then solved again, in every functional, with a free spin and a search for lower electronic states. A charge counts only if it stays at the defect. Its periodic images are removed by this study's own solution of Komsa and Pasquarello's model, with a Gaussian charge and a fitted dipole between layers of calculated permittivity, lined up at the far atoms. As a check, HSE06 relaxed each state again in a cell of twice the area, without that search. A layer's band edges are calculated apart, in the same functional on a k-mesh, and lined up by the potential at its inner atoms. They are the bulk material's, and lack a thin layer's confinement, though a monolayer's are those of the lone sheet. A crystal's have r²SCAN's shift from spin–orbit coupling, which nothing else has, and a glass's lie in the tails of its bands. No energy has vibrations or temperature.", "known_errors": "Against 10 measured levels of dangling bonds at Si and SiC under SiO₂, HSE06 was 0.58 eV off on average (28% of the gap). That failed our check, as it did no better between like cases than predicting no change. On Si its +1/0 levels were on average 0.31 eV too low (28%), and its 0/−1 levels 0.13 eV too high (12%). On SiC those of a C adatom over a second-layer C, which may not be the measured centre, were 2.01 eV too high (62%). On the hollow site, which was tried afterwards, its +1/0 level was 0.43 eV too low (13%), and its 0/−1 level 0.92 eV too high (28%). Against 46 measured levels of main-group defects in bulk crystals, placed in the middle of such stacks' channels, HSE06 gave a value for 43, and was 0.13 eV off on average (7% of the gap). That missed our marks, but beat predicting no change between like cases. Against 24 measured levels of transition metals placed likewise, HSE06 was 0.18 eV off on average (13% of the gap). That passed our check. Against 9 measured levels in insulators, which are less surely assigned, HSE06 gave a value for 7, and was 0.54 eV off on average (8% of the insulator's calculated gap), mostly too low. That missed our marks, but beat predicting no change between like cases. Against 36 measured valence offsets at insulators, HSE06 was 0.73 eV off on average (36% of their size), mostly too low. That missed our marks, but beat predicting no change between like cases. HSE06's isotropic hyperfine couplings were a median of 22% from 9 measured ones. That missed our marks, but beat predicting no change between like cases. A 4×4 k-mesh moved r²SCAN's formation energies of seven defects by up to 0.03 eV (about 1%) in a stack on Si that is 12 Å wide, and a Si vacancy's by 0.18 eV (about 5%) in one of 11 Å. The search for forms had one round unless the method says two, and it can miss a lower one, above all in a glass. After one round, a harder search put some charge over 0.1 eV lower in r²SCAN in 18 of 70 random defects, by 0.55 eV on average (19% of those formation energies) and up to 1.3. After two, a third round did so in 8 of 50 others, by 0.47 eV on average (23% of those formation energies) and up to 1.0. A state with fewer than two unpaired electrons had our DFT code's light search for lower electronic states, and its standard one lowered none of 180 such states. In 139 defects, VASP's r²SCAN levels on the same structures differed by 0.02 eV on average (0.8% of the first layer's HSE06 gap).", "notes": ["In HSE06's charge 0 the added atom has displaced one of the stack's own, which leaves O258 as the interstitial. ", "None of the other charges that were tried gave HSE06 a deep level in that range. This cell can't show a shallow level.", "The defect may have further levels in its own layer's wider gap, since a charge whose orbital lies in the bands of GaN can't be kept on it here."], "conventions": "Edges, levels and orbitals count from each functional's own valence edge of GaN, where that layer comes nearest to the defect. A formation energy has the Fermi level there, and exchanges atoms with O₂ molecules. Atoms keep their numbers in the clean stack. The near atoms' places count from the defect's centre, with z across the layers. Each is at its periodic image nearest that, so a bond may cross the cell's edge. An IAO charge is an atom's charge in our DFT code's intrinsic atomic orbitals.", "band_edges_eV": {"HSE06": {"GaN": {"valence": 0.0, "conduction": 3.21}, "amorphous SiO₂": {"valence": -0.98, "conduction": 6.49}}, "HISS": {"GaN": {"valence": 0.0, "conduction": 4.06}, "amorphous SiO₂": {"valence": -1.23, "conduction": 7.31}}, "TASK": {"GaN": {"valence": 0.0, "conduction": 3.11}, "amorphous SiO₂": {"valence": -0.82, "conduction": 7.67}}, "r²SCAN": {"GaN": {"valence": 0.0, "conduction": 2.36}, "amorphous SiO₂": {"valence": -0.7, "conduction": 5.66}}, "G₀W₀ from HSE06, in the bulk crystal, on HSE06's scale, with no like correction to the defect's levels": {"known_error": "G₀W₀'s edges aren't shown to be better than the hybrids'. It has no vertex terms or vibrations, its gap of Si is 1.41 eV, or 26% over the 1.12 measured at room temperature, and a start from r²SCAN made seven crystals' gaps 6 to 15% narrower.", "GaN": {"valence": -0.8, "conduction": 3.11}}}, "lowest held charges as the Fermi level rises through the gap of GaN": {"HSE06": ["0"], "HISS": ["0"], "TASK": ["0"], "r²SCAN": ["0"]}, "charge_states": [{"charge": "0", "formation_energy_eV": {"HSE06": -1.37, "HISS": -1.71, "r²SCAN": -1.42}, "in_HSE06": {"net_spin_moment_mu_B": 0, "atoms": [{"atom": "O270", "bonds_angstrom": {"Si169": 1.596, "Si168": 1.616}, "bond_angles_degrees": [127.4], "iao_charge": -0.9}, {"atom": "N155", "bonds_angstrom": {"O258": 1.439, "Ga153": 1.955, "Ga137": 1.975, "Ga131": 1.981}, "bond_angles_degrees": [100.3, 108.4, 111.2, 111.5, 112.0, 112.8], "iao_charge": -0.46, "iao_charge_in_the_clean_stack": -0.88}, {"atom": "Si169", "bonds_angstrom": {"O270": 1.596, "O221": 1.604, "O222": 1.614, "O258": 1.648}, "bond_angles_degrees": [105.0, 105.1, 108.8, 110.2, 113.2, 114.5], "iao_charge": 1.81, "iao_charge_in_the_clean_stack": 1.72}, {"atom": "Si168", "bonds_angstrom": {"O203": 1.603, "O254": 1.614, "O270": 1.616, "O235": 1.623}, "bond_angles_degrees": [104.9, 108.0, 110.0, 110.2, 110.5, 113.0], "iao_charge": 1.84, "iao_charge_in_the_clean_stack": 1.84}, {"atom": "O258", "bonds_angstrom": {"N155": 1.439, "Si169": 1.648}, "bond_angles_degrees": [131.1], "iao_charge": -0.56, "iao_charge_in_the_clean_stack": -0.89}], "new_bonds_angstrom": {"N155–O258": 1.44, "Si168–O270": 1.62, "Si169–O270": 1.6}, "broken_bonds_angstrom": {"N155–Si169": 2.81, "Si168–O258": 4.07}, "largest_move_of_a_host_atom_angstrom": {"within 5 Å": 2.29, "beyond": 0.32}, "included_correction_for_periodic_images_eV": 0.0, "near_atoms_angstrom": {"O270": [0.0, 0.0, 0.0], "Si169": [0.68, 1.12, -0.91], "Si168": [-0.27, 0.06, 1.59], "O235": [0.51, 1.39, 2.1], "O221": [2.2, 0.69, -1.21], "O254": [-1.86, 0.21, 1.83], "O203": [0.35, -1.24, 2.3], "O258": [-0.23, 1.39, -2.25], "O222": [0.79, 2.55, -0.18], "O260": [-0.24, -1.86, -2.11], "O212": [-2.89, 1.01, -0.44], "Si178": [0.85, 2.83, 1.41], "Si185": [-2.97, 1.2, 1.18], "N155": [-0.1, 0.9, -3.6], "Ga153": [-0.15, -1.05, -3.7], "Si172": [-0.22, -3.46, -2.08], "O201": [-2.62, 2.76, 1.42], "Ga131": [-1.76, 1.62, -4.4], "Ga137": [1.5, 1.65, -4.49]}}, "change of HSE06's formation energy in a cell of twice the area, eV": 0.0, "higher_forms_without_the_electronic_search": {"r²SCAN": [{"eV_higher": 3.21, "net_spin_moment_mu_B": 0, "new_bonds_angstrom": {"Si168–O270": 1.65, "O258–O270": 1.46}, "broken_bonds_angstrom": {"Si168–O258": 2.42}}, {"eV_higher": 3.45, "net_spin_moment_mu_B": 0, "new_bonds_angstrom": {"Si171–O270": 1.64, "O266–O270": 1.47}, "broken_bonds_angstrom": {"Si171–O266": 2.41}}, {"eV_higher": 3.5, "net_spin_moment_mu_B": 0, "new_bonds_angstrom": {"Ga147–O270": 1.86, "Si171–O270": 1.93, "O266–O270": 1.5}, "broken_bonds_angstrom": {"Ga147–O266": 2.7}}, {"eV_higher": 3.94, "net_spin_moment_mu_B": 0, "new_bonds_angstrom": {"Ga153–O270": 1.87, "Si172–O270": 1.75, "O260–O270": 1.51}, "broken_bonds_angstrom": {"Ga153–O260": 3.15}}]}}], "to_add_to_HSE06's_formation_energies_eV": {"with O from amorphous SiO₂ that is in equilibrium with the element Si": 4.29}, "charges_tried_and_not_held": {"HSE06": {"+1": "the charge or a change of bonds went elsewhere in the stack"}}, "agreement_of_the_functionals": {"formation_energies_of_one_sign": "1 of 1"}, "run_times": ["r²SCAN relaxation in our DFT code (269 atoms): 61 s on 16 vCPUs (AMD EPYC).", "search of the defect's forms with the learned potential PET-MAD, 2 runs (270 atoms): 413 to 768 s each on 16 vCPUs (Intel Xeon).", "r²SCAN single point with a search for lower states in our DFT code (269 atoms): 144 s on 16 vCPUs (AMD EPYC).", "r²SCAN rough single points on the proposed forms in our DFT code, 7 runs (270 atoms): 99 to 271 s each on 16 vCPUs (AMD EPYC, AMD EPYC 9755, Intel Xeon).", "r²SCAN relaxation in our DFT code, 28 runs (269 to 270 atoms): 12 to 36 s each on one H100.", "relaxations with a learned potential, and not DFT, 4 runs (270 atoms): 10 to 16 s each on one shared H100.", "r²SCAN single point with a search for lower states in our DFT code (270 atoms): 13 s on one H100.", "HSE06 relaxation in our DFT code (269 atoms): 459 s on 16 vCPUs (AMD EPYC).", "HSE06 single point with a search for lower states in our DFT code (269 atoms): 43 s on one H200.", "HSE06 relaxation in our DFT code, 3 runs (270 to 539 atoms): 19 to 73 s each on one H100.", "HSE06 single point with a search for lower states in our DFT code (270 atoms): 42 s on one H100.", "HISS single point with a search for lower states in our DFT code (270 atoms): 58 s on one H100.", "HISS single point with a search for lower states in our DFT code (269 atoms): 66 s on one H200.", "TASK single point with a search for lower states in our DFT code (270 atoms): 13 s on one H100.", "TASK single point with a search for lower states in our DFT code (269 atoms): 142 s on 16 vCPUs (AMD EPYC).", "HSE06 relaxation in our DFT code (538 atoms): 42 s on one H200."]}